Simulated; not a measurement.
{"material": "amorphous SiO₂/largely crystalline HfO₂ with an oxide layer of 50% Mg and 50% Sm", "family": "dipole layers between amorphous silica and largely crystalline hafnia", "design": {"dopant": "Mg", "codopant": "Sm", "share": 50}, "added_cations_1e14_per_cm2": {"Mg": 3.63, "Sm": 3.63}, "method": "Learned potentials made this structure. NEP89 quenched the two films, and PET-MAD relaxed them, and then, with every mass set to 25 u, melted the middle of the stack at 5000 K, held it at 3200 K for 4.5 ps, cooled it to 1400 K in 9 ps and then to 100 K, and relaxed it. r²SCAN in our DFT code at 500 eV (PAW, Γ point, dipole correction) then relaxed it for up to 12 steps, towards 0.12 eV/Å. Atoms tagged 0 stayed where the potentials put them, and those tagged 2 moved as one body. The undoped stacks' and crystalline oxides' values were calculated beforehand in our DFT code, with the same PAW files. A threshold shift is the vacuum step of a blank, which is the same stack with a layer of HfO₂, less this stack's. The learned potential is poor for open 4f shells, so it melted Y in place of Sm, and only the DFT relaxation tells the two apart. There Sm is trivalent, with its 4f electrons held in the core, so their levels are left out of the gap.", "check_against_measurements": "This method missed its check: for six elements, differences between mean shifts were 0.32 V off, where 0.25 was allowed and predicting no change gives 0.44. That supports a large change's direction, and not its size. The other quantities are unchecked. No measured shift was compared for Sm.", "limits": "There is no silicon channel, gate metal or fixed charge, and the layer was put at the interface by hand. The potentials have no explicit long-range electrostatics. PET-MAD's energies favour large dipoles more than r²SCAN's do, so it probably exaggerates differences between layers. The slab's free faces can set its gap. The melt's height is fixed by an assumed volume for each oxide, which the added thickness mostly repeats.", "note": "This is one small glass. Its step scatters from glass to glass by 0.6 to 1.2 V, depending on the layer, so only the mean of many is a prediction. A state's shares are as our DFT code divides it among the atoms, and another division would give other shares.", "caution": "Some of these results are doubtful; see the notes after them.", "zero_of_the_shifts": "The blank only adds HfO₂ to HfO₂, which should shift nothing, yet its vacuum step lies 0.26 ± 0.05 V from that of the stack with no layer, for an unknown cause. So the zero of these shifts is unsure by about that much, and those from the blank were mostly more negative than the measured ones.", "threshold_shift_of_all_cells_V": {"mean": -0.436, "standard_error": 0.072, "cells": 128, "mean_from_the_stack_with_no_layer": -0.172}, "r2SCAN": {"vacuum_step_hafnia_less_silica_eV": -1.702, "slab_gap_eV": 4.147, "highest_filled_state_shares": {"Si": 0.03, "O": 0.95, "Hf": 0.0, "Mg": 0.0, "Sm": 0.01}, "lowest_empty_state_shares": {"Si": 0.0, "O": 0.39, "Hf": 0.6, "Mg": 0.0, "Sm": 0.0}, "threshold_shift_V": -0.44, "largest_force_left_eV_per_angstrom": 0.102, "dopants": {"Mg": {"effective_coordination_number": 3.54, "oxygen_bond_angstrom": 1.976, "share_of_its_oxygens_on_Si": 0.38, "share_of_its_oxygens_on_Hf": 0.54}, "Sm": {"effective_coordination_number": 5.0, "oxygen_bond_angstrom": 2.338, "share_of_its_oxygens_on_Si": 0.53, "share_of_its_oxygens_on_Hf": 0.47}}, "Si_O_Si_bridges": 43, "oxygens_on_one_Si": 10, "O_O_bonds": 0}, "structure_from_the_learned_potentials": {"cell_angstrom": [10.5, 10.5, 29.0], "elements": "Si Si O O O Si O Si Si O O Si O O Si O O O O O O Si O O Si Si Si Si O O O Si O O O O Si O Si O O O O O Si O O O Si O O Si O Si O O Si O O O Si O Si O O O O O Si O Si O Hf O Hf O O O O O O O O O Hf Hf Hf Hf O O O O O O O Hf Hf Hf O O O O O Hf Hf O O O O Hf O Hf O O O Hf O Hf Hf O Hf O O Hf O O O O Hf Hf Hf O Hf O O O O O Hf O Hf O O O O Mg O Sm O O Sm O Mg O O Sm O O Mg Mg O Sm", "tags": "110100111011100001001011010000100110001000000011011111000101111100111011111111111121212121222112112221222221222212122122121212212121112121111222111111111111111111", "positions_angstrom": [[7.236, 5.351, 14.044], [5.723, 7.538, 9.63], [6.332, 1.3, 5.338], [3.576, 0.544, 13.716], [5.314, 8.679, 8.545], [4.929, 1.329, 6.191], [7.417, 0.044, 11.339], [8.445, 4.282, 10.636], [9.934, 1.15, 14.032], [9.841, 3.925, 7.065], [6.961, 4.348, 11.316], [9.1, 6.848, 12.101], [1.617, 3.359, 11.645], [1.359, 10.039, 5.584], [8.41, 9.022, 7.532], [3.289, 8.158, 5.765], [5.456, 6.79, 6.561], [9.04, 5.775, 10.894], [3.045, 9.826, 7.777], [9.927, 9.384, 7.103], [4.519, 6.606, 10.157], [8.284, 3.799, 7.526], [4.202, 3.942, 11.668], [8.719, 1.443, 13.02], [10.483, 0.13, 6.23], [1.628, 7.048, 13.103], [7.74, 1.018, 6.112], [6.879, 6.454, 7.256], [4.402, 2.863, 6.272], [0.426, 1.409, 7.1], [0.839, 1.04, 10.979], [3.821, 6.833, 6.544], [3.861, 0.31, 5.501], [6.14, 2.159, 12.274], [2.456, 5.64, 12.822], [8.003, 7.577, 6.927], [0.567, 2.962, 7.491], [3.082, 6.84, 8.022], [0.498, 2.569, 10.689], [7.867, 2.301, 7.099], [8.279, 9.181, 9.124], [9.19, 0.723, 5.358], [6.716, 6.516, 8.875], [3.444, 5.372, 5.917], [4.472, 10.071, 8.551], [1.948, 3.514, 6.917], [6.672, 5.967, 15.411], [4.03, 10.387, 10.085], [2.856, 9.693, 6.147], [0.026, 6.751, 12.833], [9.53, 3.193, 11.152], [3.476, 5.812, 9.195], [6.486, 8.211, 10.867], [9.624, 3.809, 15.04], [8.104, 3.951, 9.118], [0.556, 2.949, 9.109], [3.469, 4.04, 6.867], [2.143, 8.345, 12.325], [7.447, 10.14, 6.894], [8.968, 8.379, 11.567], [5.739, 3.715, 12.152], [6.612, 0.349, 14.018], [2.671, 4.569, 11.62], [1.669, 7.286, 14.721], [3.98, 4.497, 8.372], [5.157, 0.792, 7.725], [2.346, 5.339, 10.224], [0.798, 0.291, 13.76], [7.195, 0.974, 12.65], [7.414, 4.981, 6.831], [7.825, 9.125, 10.686], [8.902, 2.915, 16.193], [7.452, 6.374, 19.572], [1.322, 7.309, 17.602], [7.598, 0.963, 19.637], [0.122, 2.648, 14.353], [9.326, 10.361, 19.821], [9.35, 0.389, 15.33], [5.946, 3.056, 16.313], [0.464, 9.816, 18.003], [5.877, 5.166, 19.91], [9.47, 2.474, 19.924], [2.41, 9.434, 23.654], [5.865, 7.75, 19.976], [2.408, 2.75, 22.128], [2.288, 3.631, 18.227], [5.907, 7.998, 22.134], [9.171, 8.907, 18.213], [4.158, 6.595, 21.648], [5.906, 2.439, 20.019], [9.41, 9.43, 23.659], [7.658, 9.117, 21.841], [2.407, 1.373, 23.601], [9.466, 7.406, 19.704], [4.809, 5.256, 17.694], [4.16, 0.084, 23.226], [2.503, 9.141, 18.031], [9.411, 3.452, 18.101], [2.408, 6.624, 23.604], [0.658, 9.117, 21.838], [0.661, 6.596, 21.647], [4.084, 2.653, 18.219], [0.658, 3.867, 21.836], [5.908, 2.75, 22.128], [7.659, 0.083, 23.227], [2.406, 4.182, 23.655], [7.657, 6.597, 21.648], [2.642, 4.159, 16.29], [4.157, 1.346, 21.644], [7.659, 5.333, 23.227], [0.661, 1.345, 21.643], [9.409, 2.749, 22.128], [5.959, 9.149, 16.066], [5.91, 4.178, 23.657], [5.868, 10.417, 19.751], [4.158, 5.334, 23.229], [7.66, 1.345, 21.644], [5.754, 9.088, 18.137], [0.659, 5.333, 23.226], [9.409, 6.62, 23.601], [0.608, 0.958, 19.525], [4.159, 3.868, 21.84], [2.441, 7.78, 19.964], [9.409, 7.999, 22.132], [2.381, 10.443, 19.613], [4.162, 9.12, 21.837], [9.408, 1.369, 23.597], [7.943, 4.808, 18.412], [2.41, 8.0, 22.131], [4.123, 1.146, 19.547], [0.659, 0.084, 23.224], [4.132, 7.842, 17.967], [4.275, 6.374, 19.398], [0.379, 4.771, 18.529], [5.908, 9.428, 23.662], [2.257, 10.049, 16.152], [9.409, 4.18, 23.655], [2.296, 2.425, 20.013], [5.971, 3.67, 18.309], [7.605, 2.25, 18.136], [0.94, 6.498, 19.431], [5.91, 1.368, 23.595], [7.659, 3.868, 21.838], [5.906, 6.619, 23.603], [5.837, 4.556, 13.576], [7.351, 7.688, 15.989], [10.328, 5.01, 15.745], [0.455, 9.081, 15.381], [8.416, 4.228, 14.03], [2.611, 5.216, 19.484], [2.284, 1.427, 15.088], [7.363, 7.632, 18.0], [4.974, 9.993, 14.6], [4.204, 10.415, 17.878], [7.856, 6.579, 13.152], [2.547, 10.394, 11.709], [0.75, 2.222, 17.876], [9.216, 8.269, 16.313], [1.475, 5.874, 16.088], [4.956, 4.69, 15.798], [7.635, 10.225, 17.865], [7.355, 1.266, 16.089]]}, "structure_after_r2SCAN": {"cell_angstrom": [10.5, 10.5, 29.0], "elements": "Si Si O O O Si O Si Si O O Si O O Si O O O O O O Si O O Si Si Si Si O O O Si O O O O Si O Si O O O O O Si O O O Si O O Si O Si O O Si O O O Si O Si O O O O O Si O Si O Hf O Hf O O O O O O O O O Hf Hf Hf Hf O O O O O O O Hf Hf Hf O O O O O Hf Hf O O O O Hf O Hf O O O Hf O Hf Hf O Hf O O Hf O O O O Hf Hf Hf O Hf O O O O O Hf O Hf O O O O Mg O Sm O O Sm O Mg O O Sm O O Mg Mg O Sm", "tags": "110100111011100001001011010000100110001000000011011111000101111100111011111111111121212121222112112221222221222212122122121212212121112121111222111111111111111111", "positions_angstrom": [[7.306, 5.261, 13.957], [5.716, 7.534, 9.628], [6.332, 1.3, 5.338], [3.513, 0.489, 13.8], [5.314, 8.679, 8.545], [4.929, 1.329, 6.191], [7.43, 0.033, 11.251], [8.495, 4.253, 10.634], [9.896, 1.032, 13.965], [9.841, 3.925, 7.065], [7.018, 4.315, 11.323], [9.178, 6.828, 12.102], [1.697, 3.18, 11.553], [1.359, 10.039, 5.584], [8.41, 9.022, 7.532], [3.289, 8.158, 5.765], [5.456, 6.79, 6.561], [9.151, 5.723, 10.925], [3.045, 9.826, 7.777], [9.927, 9.384, 7.103], [4.507, 6.604, 10.154], [8.284, 3.799, 7.526], [4.249, 3.904, 11.565], [8.613, 1.37, 13.058], [10.483, 0.13, 6.23], [1.745, 6.875, 13.147], [7.74, 1.018, 6.112], [6.879, 6.454, 7.256], [4.402, 2.863, 6.272], [0.426, 1.409, 7.1], [0.703, 0.928, 10.899], [3.821, 6.833, 6.544], [3.861, 0.31, 5.501], [6.112, 2.109, 12.257], [2.433, 5.441, 12.768], [8.003, 7.577, 6.927], [0.567, 2.962, 7.491], [3.082, 6.84, 8.022], [0.477, 2.475, 10.652], [7.867, 2.301, 7.099], [8.279, 9.181, 9.124], [9.19, 0.723, 5.358], [6.716, 6.516, 8.875], [3.444, 5.372, 5.917], [4.472, 10.071, 8.551], [1.948, 3.514, 6.917], [6.788, 5.817, 15.368], [4.054, 10.386, 10.082], [2.856, 9.693, 6.147], [0.079, 6.842, 12.917], [9.546, 3.139, 11.159], [3.47, 5.807, 9.189], [6.496, 8.176, 10.874], [9.58, 3.687, 14.991], [8.104, 3.951, 9.118], [0.556, 2.949, 9.109], [3.469, 4.04, 6.867], [2.284, 8.213, 12.463], [7.447, 10.14, 6.894], [8.985, 8.347, 11.552], [5.763, 3.67, 12.1], [6.503, 0.113, 13.858], [2.69, 4.438, 11.526], [1.853, 6.975, 14.761], [3.98, 4.497, 8.372], [5.157, 0.792, 7.725], [2.33, 5.292, 10.191], [0.73, 0.172, 13.621], [7.126, 0.88, 12.591], [7.414, 4.981, 6.831], [7.832, 9.088, 10.672], [8.854, 2.795, 16.145], [7.363, 6.082, 19.516], [1.238, 6.99, 17.603], [7.509, 0.655, 19.594], [0.079, 2.517, 14.316], [9.208, 10.014, 19.823], [9.359, 0.237, 15.265], [5.912, 2.847, 16.257], [0.398, 9.498, 18.088], [5.764, 4.86, 19.831], [9.346, 2.114, 19.912], [2.315, 9.058, 23.622], [5.772, 7.432, 19.924], [2.313, 2.374, 22.097], [2.142, 3.291, 18.264], [5.812, 7.623, 22.102], [9.108, 8.608, 18.195], [4.063, 6.22, 21.616], [5.821, 2.114, 19.982], [9.314, 9.054, 23.627], [7.563, 8.742, 21.81], [2.312, 0.998, 23.569], [9.369, 7.078, 19.685], [4.729, 4.993, 17.581], [4.065, -0.291, 23.194], [2.404, 8.847, 17.959], [9.301, 3.123, 18.103], [2.313, 6.248, 23.572], [0.563, 8.742, 21.806], [0.566, 6.221, 21.615], [3.988, 2.366, 18.197], [0.563, 3.492, 21.804], [5.813, 2.375, 22.097], [7.564, -0.292, 23.195], [2.311, 3.807, 23.623], [7.562, 6.222, 21.616], [2.314, 3.672, 16.303], [4.062, 0.971, 21.613], [7.564, 4.958, 23.195], [0.566, 0.97, 21.611], [9.314, 2.374, 22.096], [5.918, 8.988, 16.001], [5.815, 3.803, 23.626], [5.775, 10.096, 19.708], [4.063, 4.958, 23.197], [7.565, 0.97, 21.612], [5.67, 8.809, 18.091], [0.564, 4.958, 23.194], [9.314, 6.245, 23.569], [0.514, 0.582, 19.516], [4.064, 3.492, 21.808], [2.366, 7.429, 19.948], [9.314, 7.624, 22.101], [2.329, 10.11, 19.58], [4.066, 8.744, 21.805], [9.313, 0.994, 23.565], [7.864, 4.501, 18.415], [2.314, 7.624, 22.099], [4.039, 0.825, 19.504], [0.564, -0.291, 23.193], [4.051, 7.564, 17.91], [4.176, 6.083, 19.33], [0.259, 4.441, 18.53], [5.813, 9.052, 23.631], [2.1, 9.769, 16.138], [9.314, 3.805, 23.624], [2.2, 2.073, 19.99], [5.859, 3.375, 18.27], [7.507, 1.959, 18.089], [0.85, 6.178, 19.402], [5.814, 0.992, 23.564], [7.564, 3.492, 21.807], [5.811, 6.243, 23.572], [5.856, 4.523, 13.522], [7.342, 7.565, 15.928], [10.272, 4.952, 15.575], [0.396, 8.796, 15.086], [8.412, 4.084, 13.917], [2.53, 4.904, 19.426], [2.168, 1.382, 15.256], [7.292, 7.348, 17.939], [4.87, 9.797, 14.533], [4.122, 10.141, 17.811], [7.926, 6.527, 13.134], [2.502, 10.366, 11.743], [0.614, 1.86, 17.881], [9.17, 8.124, 16.256], [1.466, 5.577, 16.091], [5.23, 4.576, 15.716], [7.574, 9.932, 17.845], [7.291, 0.96, 15.995]]}, "notes_on_the_results": {"known_limit": "Where our DFT code holds a lanthanide's 4f shell in the core, it uses pslibrary's PAW files with an added f projector. That projector was set by agreement with VASP, so a repeat in VASP isn't wholly independent. "}, "run_times": ["melt and quench of 2 cells with the learned potential PET-MAD, 64 runs (162 atoms): 2,073 to 5,385 s each on 4 vCPUs (AMD EPYC, Intel Xeon).", "r²SCAN relaxation in our DFT code, 128 runs (162 atoms): 126 to 837 s each on 16 vCPUs (AMD EPYC, Intel Xeon).", "HSE06 single point in our DFT code, 4 runs (162 atoms): 454 to 574 s each on 16 vCPUs (AMD EPYC)."]}